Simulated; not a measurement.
{"formula": "Er5Pt4", "space_group": "Pnma", "property": "Bader charges", "method": {"name": "r²SCAN, with Bader's analysis of the density", "program": "our DFT code", "known_error": "In our tests on ten compounds of lanthanides with 4f in the core, our DFT code's charge on the lanthanide was 0.03 to 0.08 e higher than VASP's, and no other element's differed by more."}, "notes": ["Sites are numbered by element in the order of the structure's list, and are given only where an element's atoms differ by 0.05 e or more.", "A Bader charge is not an oxidation state: in a salt it's usually smaller, and in an alloy it also counts how the atoms share the space.", "Our own script averages the atoms' charges, and gives any maximum of the density on a bond between two like atoms of a non-metal or metalloid to those atoms.", "Electrons between the atoms, as in an electride, count as an atom's unless the density has a maximum there.", "The values leave out spin–orbit coupling.", "The remaining notes are on the crystal's structure and ground state.", "Er is calculated as trivalent, with its 4f electrons held in the core, so their moment and levels are left out. Its PAW file is pslibrary's, regenerated with an added f projector that was set by agreement with VASP.", "The ground state's values with spin–orbit coupling are our DFT code's without it, plus the changes that VASP finds in r²SCAN, since our DFT code can't add it with our PAW files that hold 4f electrons in the core."], "structure": {"cell": {"a": 7.397, "b": 14.379, "c": 7.48}, "sites": [["Er", "4c", 0.184, 0.25, 0.0106], ["Er", "8d", 0.0002, 0.0928, 0.3196], ["Er", "8d", 0.1548, 0.6224, 0.1661], ["Pt", "4c", 0.049, 0.25, 0.6131], ["Pt", "4c", 0.3191, 0.25, 0.357], ["Pt", "8d", 0.1859, 0.0411, 0.966]], "relaxed_in": "r²SCAN", "starting_structure": "a calculated one from the Materials Project"}, "values": {"mean_charges_e": {"Er": 1.6, "Pt": -2.0}, "charges_of_unlike_sites_e": {"Er1": 1.52, "Er2": 1.66, "Er3": 1.59, "Pt1": -1.9, "Pt2": -1.87, "Pt3": -2.11}, "mean_basin_volumes_Å3": {"Er": 15.9, "Pt": 29.9}}, "ground_state": {"method": "r²SCAN", "program": "our DFT code", "energy_above_hull_meV_per_atom": 3, "magnetic_order_without_4f_moments": "none"}, "run_times": {"this_property": ["Our DFT code, r²SCAN single point with Bader charges (36 atoms, 144 k-points): 58 s on 16 vCPUs (AMD EPYC)."]}}